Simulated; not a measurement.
{"formula": "ScZrMn4", "space_group": "F-43m", "property": "electric field gradients and quadrupole couplings", "method": {"name": "r²SCAN", "program": "dft", "known_error": "In our tests on 74 crystals, none a known magnet or with a U, 83 quadrupole couplings lay typically 10% from the measured ones, but small ones can be far off, and in four salts with nearly degenerate d orbitals Fe's Mössbauer splittings were mostly 1.6 to 3 times too large."}, "notes": ["The gradients are for atoms at rest. Vzz is the tensor's principal value of largest size. A coupling is the size of eQVzz/h, for the isotope's tabulated quadrupole moment Q (Stone, IAEA, INDC(NDS)-0833, 2021).", "The gradients are those of the magnetic state, whose order, uneven filling of the orbitals or slight distortion can give a site a gradient or an asymmetry that the structure's symmetry forbids. Where it makes a site's atoms differ, the largest is given. An NQR line leaves out the hyperfine field of that order, which would split it.", "The remaining notes are on the crystal's structure and ground state.", "r²SCAN can give a metal moments that are too large, or that the real one lacks, and can choose the wrong order.", "r²SCAN's large moments on Mn made several metals' volumes over 5% too large in our tests."], "caution": "Some of these results are doubtful; see the notes after them.", "structure": {"cell": {"a": 7.333}, "sites": [["Sc", "4a", 0, 0, 0], ["Zr", "4c", 0.25, 0.25, 0.25], ["Mn", "16e", 0.6251, 0.6251, 0.6251]], "relaxed_in": "r²SCAN", "starting_structure": "a calculated one from the Alexandria database"}, "values": {"sites": {"Sc": {"Vzz_1e21_V_per_m2": -0.8, "asymmetry": 0.0, "isotope": "45Sc", "quadrupole_coupling_size_MHz": 4.25, "highest_NQR_line_MHz": 0.91}, "Zr": {"Vzz_1e21_V_per_m2": -2.69, "asymmetry": 0.0, "isotope": "91Zr", "quadrupole_coupling_size_MHz": 11.4, "highest_NQR_line_MHz": 3.43}, "Mn": {"Vzz_1e21_V_per_m2": 0.9, "asymmetry": 0.07, "Vzz_axis": "along ⟨110⟩", "isotope": "55Mn", "quadrupole_coupling_size_MHz": 7.19, "highest_NQR_line_MHz": 2.16}}}, "ground_state": {"method": "r²SCAN", "program": "dft", "energy_above_hull_meV_per_atom": 30, "magnetic_order": "antiferromagnetic"}, "notes_on_the_results": {"notes": ["Among the atoms of Mn, Vzz lies along 2 different directions.", "By Löwdin's projections, Mn's d orbitals hold 5.67 electrons, and dxy + dx²−y² − (dxz + dyz)/2 − dz² is +0.05, with z along the axis of Vzz. These counts move charge from anions to cations, so they compare only between sites with like neighbours, and to about 0.03 electron. A positive imbalance makes Vzz more positive, but uneven p orbitals, which aren't counted, often outweigh it.", "At Sc and Zr, a coarser mesh of k-points may change the gradient by up to a quarter, or by 0.04 × 10²¹ V/m² where it is small.", "The remaining notes are on the crystal's structure and ground state.", "In its magnetic order, a distortion strains the crystal by up to 2.4%, which is averaged out in the structure that is given."]}, "run_times": {"this_property": ["r²SCAN single point with electric field gradients, 2 runs (6 atoms, spin-polarised): 51 s (2,000 k-points) and 85 s (16×16×16 k-mesh) on 16 vCPUs (AMD EPYC).", "r²SCAN single point (6 atoms, 1,024 k-points, spin-polarised): 46 s on 16 vCPUs (AMD EPYC).", "Together these used 49 vCPU-minutes."]}}